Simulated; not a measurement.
{"material": "amorphous SiO₂/largely crystalline HfO₂ with an oxide layer of 75% Tl and 25% Sc", "family": "dipole layers between amorphous silica and largely crystalline hafnia", "design": {"dopant": "Sc", "codopant": "Tl", "share": 75}, "added_cations_1e14_per_cm2": {"Sc": 1.81, "Tl": 5.44}, "method": "Learned potentials made this structure. NEP89 quenched the two films, and PET-MAD relaxed them, and then, with every mass set to 25 u, melted the middle of the stack at 5000 K, held it at 3200 K for 4.5 ps, cooled it to 1400 K in 9 ps and then to 100 K, and relaxed it. r²SCAN at 500 eV (PAW, Γ point, dipole correction) then relaxed it for up to 12 steps, towards 0.12 eV/Å. Atoms tagged 0 stayed where the potentials put them, and those tagged 2 moved as one body. The undoped stacks' and crystalline oxides' values were calculated beforehand in the DFT code, with the same PAW files. A threshold shift is the vacuum step of a blank, which is the same stack with a layer of HfO₂, less this stack's.", "check_against_measurements": "This method missed its check: for six elements, differences between mean shifts were 0.32 V off, where 0.25 was allowed and predicting no change gives 0.44. That supports a large change's direction, and not its size. The other quantities are unchecked. Measured with Sc alone, in other stacks: −0.05 V for a whole film of its oxide, with fixed charge taken out (Adachi et al., ECS Transactions 11(4), 157, 2007). No measured shift was compared for Tl.", "limits": "There is no silicon channel, gate metal or fixed charge, and the layer was put at the interface by hand. The potentials have no explicit long-range electrostatics. PET-MAD's energies favour large dipoles more than r²SCAN's do, so it probably exaggerates differences between layers. The slab's free faces can set its gap. The melt's height is fixed by an assumed volume for each oxide, which the added thickness mostly repeats.", "note": "This is one small glass. Its step scatters from glass to glass by 0.6 to 1.2 V, depending on the layer, so only the mean of many is a prediction. A state's shares are as the DFT code divides it among the atoms, and another division would give other shares.", "zero_of_the_shifts": "The blank only adds HfO₂ to HfO₂, which should shift nothing, yet its vacuum step lies 0.26 ± 0.05 V from that of the stack with no layer, for an unknown cause. So the zero of these shifts is unsure by about that much, and those from the blank were mostly more negative than the measured ones.", "threshold_shift_of_all_cells_V": {"mean": -1.043, "standard_error": 0.072, "cells": 125, "mean_from_the_stack_with_no_layer": -0.776}, "r2SCAN": {"vacuum_step_hafnia_less_silica_eV": -1.131, "slab_gap_eV": 3.18, "highest_filled_state_shares": {"O": 0.63, "Si": 0.01, "Hf": 0.02, "Tl": 0.33, "Sc": 0.0}, "lowest_empty_state_shares": {"O": 0.35, "Si": 0.0, "Hf": 0.36, "Tl": 0.27, "Sc": 0.02}, "threshold_shift_V": -0.462, "largest_force_left_eV_per_angstrom": 0.106, "dopants": {"Sc": {"effective_coordination_number": 4.24, "oxygen_bond_angstrom": 2.035, "share_of_its_oxygens_on_Si": 0.0, "share_of_its_oxygens_on_Hf": 0.88}, "Tl": {"effective_coordination_number": 3.42, "oxygen_bond_angstrom": 2.619, "share_of_its_oxygens_on_Si": 0.25, "share_of_its_oxygens_on_Hf": 0.7}}, "Si_O_Si_bridges": 47, "oxygens_on_one_Si": 2, "O_O_bonds": 0}, "structure_from_the_learned_potentials": {"cell_angstrom": [10.5, 10.5, 29.0], "elements": "O O O Si O Si O Si O O O Si Si O Si O Si O O Si O O O Si Si O O O Si Si O Si O Si O Si O Si O Si O O Si O Si O O O O Si O O O O O O O O O O Si O Si O Si O O O O O Si O O O O O Hf O Hf Hf Hf Hf O O O O Hf O O Hf O O Hf O O Hf O O Hf O O O Hf O O O O Hf O Hf Hf O O O Hf O Hf O Hf O Hf O O Hf O O O O O O O O O O Hf Hf O Hf O Hf O O Hf O O Tl O Tl Sc Tl O Tl O Tl O Tl Sc O", "tags": "00010110010111000001011011011100011010101001101101001010110000110101000111112111221121212222221222112111212122122211121211122221211211212212211211111111111111", "positions_angstrom": [[5.747, 2.725, 7.573], [1.735, 3.892, 5.605], [0.318, 4.396, 7.751], [6.358, 2.98, 9.022], [6.294, 5.914, 7.433], [5.028, 3.574, 11.545], [1.077, 3.933, 10.241], [0.259, 4.372, 6.124], [9.318, 0.576, 5.343], [7.816, 5.718, 12.134], [5.131, 6.697, 5.338], [9.8, 8.692, 11.209], [0.478, 5.047, 9.231], [0.666, 2.133, 12.1], [8.843, 1.992, 6.003], [10.344, 5.91, 5.72], [7.461, 5.685, 8.535], [9.013, 8.357, 5.983], [1.593, 8.544, 7.707], [6.642, 9.048, 10.965], [6.5, 4.325, 5.382], [5.704, 9.026, 9.644], [10.288, 10.016, 12.052], [5.953, 2.95, 5.984], [1.598, 7.942, 9.195], [6.13, 7.785, 11.88], [3.918, 0.04, 8.57], [9.615, 5.591, 10.023], [9.349, 5.772, 11.639], [4.268, 8.964, 8.904], [9.634, 3.344, 5.513], [9.035, 6.769, 6.185], [1.346, 0.962, 8.375], [0.926, 3.786, 11.877], [6.358, 2.732, 12.07], [6.416, 5.857, 5.804], [0.35, 8.57, 9.993], [2.049, 9.017, 6.224], [7.014, 1.688, 9.771], [10.226, 0.905, 8.406], [6.842, 6.382, 9.862], [4.352, 7.884, 7.676], [3.193, 3.701, 6.333], [1.476, 6.334, 9.153], [6.465, 6.243, 11.438], [0.735, 9.336, 5.367], [3.039, 8.397, 9.853], [5.274, 5.207, 11.865], [9.304, 1.963, 7.572], [7.097, 1.47, 11.388], [8.743, 6.346, 7.758], [9.842, 10.011, 7.679], [9.985, 4.472, 12.318], [4.4, 3.028, 5.42], [8.254, 8.905, 10.706], [3.531, 5.275, 6.814], [5.134, 3.531, 9.917], [1.963, 4.623, 12.724], [7.236, 1.981, 5.668], [2.794, 10.474, 6.332], [9.833, 9.723, 6.079], [7.792, 6.409, 5.23], [10.05, 1.072, 11.562], [8.566, 1.493, 12.056], [3.943, 6.858, 6.44], [9.887, 1.028, 9.96], [7.516, 4.09, 8.852], [9.894, 7.282, 12.04], [2.828, 7.73, 5.626], [3.059, 2.506, 7.455], [2.815, 0.906, 7.684], [6.417, 0.0, 11.691], [8.519, 7.968, 16.572], [4.374, 4.595, 17.966], [6.227, 10.223, 15.413], [9.155, 7.704, 19.834], [0.488, 5.578, 23.34], [5.141, 2.276, 14.71], [6.547, 8.596, 16.452], [9.291, 9.33, 18.123], [2.239, 8.242, 22.235], [7.487, 5.578, 23.34], [2.877, 0.548, 15.699], [10.216, 5.401, 16.632], [7.488, 6.83, 21.756], [6.508, 6.851, 17.814], [9.237, 8.241, 22.238], [5.769, 8.092, 20.174], [7.485, 4.106, 21.952], [5.734, 2.991, 22.242], [0.486, 9.357, 21.952], [9.236, 4.43, 23.767], [7.488, 0.326, 23.346], [7.485, 1.58, 21.764], [4.954, 1.996, 17.729], [0.487, 0.325, 23.346], [5.742, 9.679, 23.768], [2.237, 4.428, 23.77], [4.828, 0.959, 16.007], [9.097, 0.075, 19.702], [7.49, 9.359, 21.949], [5.721, 2.67, 20.14], [7.168, 6.656, 19.7], [5.774, 5.22, 20.006], [5.732, 1.622, 23.719], [7.262, 9.773, 18.089], [2.235, 6.87, 23.708], [6.398, 3.794, 18.367], [5.737, 6.873, 23.71], [3.986, 5.578, 23.338], [1.622, 0.787, 17.179], [3.984, 4.105, 21.95], [9.235, 9.677, 23.77], [9.238, 1.62, 23.719], [0.707, 7.16, 19.562], [5.232, 0.057, 19.797], [4.065, 8.904, 19.284], [2.234, 1.618, 23.721], [4.445, 6.503, 16.956], [5.734, 4.432, 23.764], [7.217, 0.707, 19.601], [2.754, 3.206, 20.064], [2.197, 8.333, 20.174], [2.235, 2.988, 22.245], [0.487, 6.83, 21.755], [3.987, 6.831, 21.755], [2.239, 9.676, 23.766], [2.7, 6.025, 16.147], [9.239, 6.871, 23.712], [6.948, 4.376, 16.526], [3.774, 6.902, 18.855], [0.487, 1.578, 21.763], [1.591, 5.454, 19.09], [2.791, 0.209, 18.729], [9.235, 2.99, 22.244], [3.744, 5.125, 19.815], [3.984, 1.579, 21.763], [5.74, 8.242, 22.236], [1.375, 2.706, 17.339], [3.989, 0.325, 23.346], [3.992, 9.358, 21.952], [7.661, 2.209, 18.439], [4.02, 1.694, 19.527], [0.487, 4.105, 21.953], [4.594, 8.755, 17.357], [0.474, 7.618, 15.46], [3.75, 2.867, 12.114], [10.049, 2.787, 19.153], [8.271, 5.794, 16.919], [3.133, 6.72, 13.188], [0.527, 8.199, 17.944], [7.625, 2.723, 14.762], [8.11, 5.036, 18.816], [2.96, 3.437, 14.614], [10.287, 0.148, 17.023], [3.59, 0.577, 12.596], [1.464, 4.758, 17.14], [5.55, 7.169, 15.434]]}, "structure_after_r2SCAN": {"cell_angstrom": [10.5, 10.5, 29.0], "elements": "O O O Si O Si O Si O O O Si Si O Si O Si O O Si O O O Si Si O O O Si Si O Si O Si O Si O Si O Si O O Si O Si O O O O Si O O O O O O O O O O Si O Si O Si O O O O O Si O O O O O Hf O Hf Hf Hf Hf O O O O Hf O O Hf O O Hf O O Hf O O Hf O O O Hf O O O O Hf O Hf Hf O O O Hf O Hf O Hf O Hf O O Hf O O O O O O O O O O Hf Hf O Hf O Hf O O Hf O O Tl O Tl Sc Tl O Tl O Tl O Tl Sc O", "tags": "00010110010111000001011011011100011010101001101101001010110000110101000111112111221121212222221222112111212122122211121211122221211211212212211211111111111111", "positions_angstrom": [[5.747, 2.725, 7.573], [1.735, 3.892, 5.605], [0.318, 4.396, 7.751], [6.353, 2.981, 9.033], [6.294, 5.914, 7.433], [5.01, 3.532, 11.574], [1.139, 3.995, 10.303], [0.259, 4.372, 6.124], [9.318, 0.576, 5.343], [7.808, 5.703, 12.11], [5.131, 6.697, 5.338], [9.793, 8.669, 11.199], [0.494, 5.043, 9.242], [0.633, 2.099, 12.066], [8.843, 1.992, 6.003], [10.344, 5.91, 5.72], [7.461, 5.685, 8.535], [9.013, 8.357, 5.983], [1.593, 8.544, 7.707], [6.642, 9.021, 10.96], [6.5, 4.325, 5.382], [5.702, 9.024, 9.642], [10.252, 9.994, 12.048], [5.953, 2.95, 5.984], [1.6, 7.942, 9.196], [6.125, 7.762, 11.878], [3.918, 0.04, 8.57], [9.609, 5.562, 10.005], [9.34, 5.762, 11.62], [4.265, 8.962, 8.906], [9.634, 3.344, 5.513], [9.035, 6.769, 6.185], [1.346, 0.962, 8.375], [0.92, 3.749, 11.924], [6.333, 2.686, 12.122], [6.416, 5.857, 5.804], [0.348, 8.567, 9.985], [2.049, 9.017, 6.224], [7.006, 1.689, 9.786], [10.226, 0.905, 8.406], [6.825, 6.373, 9.856], [4.352, 7.884, 7.676], [3.193, 3.701, 6.333], [1.473, 6.336, 9.129], [6.442, 6.215, 11.432], [0.735, 9.336, 5.367], [3.039, 8.387, 9.844], [5.271, 5.17, 11.875], [9.304, 1.963, 7.572], [7.09, 1.461, 11.401], [8.743, 6.346, 7.758], [9.842, 10.011, 7.679], [9.997, 4.485, 12.313], [4.4, 3.028, 5.42], [8.248, 8.871, 10.682], [3.531, 5.275, 6.814], [5.136, 3.513, 9.939], [1.911, 4.369, 12.977], [7.236, 1.981, 5.668], [2.794, 10.474, 6.332], [9.833, 9.723, 6.079], [7.792, 6.409, 5.23], [10.017, 1.041, 11.553], [8.556, 1.49, 12.065], [3.943, 6.858, 6.44], [9.865, 1.009, 9.951], [7.516, 4.09, 8.852], [9.889, 7.262, 12.021], [2.828, 7.73, 5.626], [3.059, 2.506, 7.455], [2.815, 0.906, 7.684], [6.436, -0.026, 11.699], [7.552, 6.235, 16.8], [3.485, 2.855, 18.247], [5.207, 8.494, 15.66], [8.212, 5.959, 20.089], [-0.452, 3.805, 23.577], [4.364, 0.635, 14.708], [5.586, 6.892, 16.732], [8.382, 7.564, 18.323], [1.299, 6.469, 22.472], [6.546, 3.805, 23.577], [2.015, -1.187, 15.856], [9.282, 3.61, 16.838], [6.548, 5.058, 21.993], [5.564, 5.09, 18.032], [8.297, 6.468, 22.475], [4.839, 6.35, 20.409], [6.545, 2.334, 22.189], [4.794, 1.218, 22.479], [-0.454, 7.584, 22.189], [8.295, 2.657, 24.004], [6.548, -1.447, 23.583], [6.545, -0.193, 22.001], [4.023, 0.258, 17.882], [-0.453, -1.448, 23.583], [4.802, 7.906, 24.004], [1.297, 2.655, 24.006], [3.904, -0.614, 16.065], [8.171, -1.687, 19.918], [6.55, 7.586, 22.186], [4.773, 0.924, 20.354], [6.242, 4.928, 19.935], [4.878, 3.475, 20.275], [4.792, -0.15, 23.955], [6.329, 8.031, 18.325], [1.295, 5.098, 23.944], [5.516, 2.07, 18.627], [4.797, 5.1, 23.946], [3.046, 3.805, 23.575], [0.76, -0.968, 17.33], [3.043, 2.332, 22.186], [8.295, 7.904, 24.007], [8.298, -0.152, 23.955], [-0.235, 5.394, 19.815], [4.289, -1.683, 20.028], [3.11, 7.16, 19.558], [1.294, -0.155, 23.957], [3.506, 4.77, 17.27], [4.794, 2.66, 24.001], [6.287, -1.059, 19.844], [1.824, 1.436, 20.294], [1.237, 6.594, 20.414], [1.295, 1.215, 22.482], [-0.454, 5.057, 21.991], [3.047, 5.058, 21.991], [1.299, 7.903, 24.002], [1.738, 4.287, 16.502], [8.299, 5.098, 23.949], [6.05, 2.61, 16.755], [2.826, 5.137, 19.162], [-0.453, -0.195, 22.0], [0.644, 3.686, 19.369], [1.858, -1.538, 18.929], [8.295, 1.217, 22.48], [2.841, 3.364, 20.097], [3.044, -0.194, 21.999], [4.8, 6.469, 22.472], [0.56, 0.945, 17.503], [3.049, -1.448, 23.582], [3.051, 7.585, 22.188], [6.746, 0.469, 18.721], [3.096, -0.047, 19.701], [-0.453, 2.332, 22.189], [3.648, 6.948, 17.653], [-0.339, 5.778, 15.614], [3.759, 2.78, 12.134], [9.197, 0.864, 19.369], [7.364, 4.066, 17.128], [3.216, 6.37, 13.661], [-0.441, 6.373, 18.166], [6.784, 1.037, 15.0], [7.201, 3.328, 19.033], [2.401, 2.548, 14.501], [9.412, -1.609, 17.266], [3.559, 0.352, 12.322], [0.513, 2.993, 17.441], [4.533, 5.472, 15.655]]}, "run_times": ["melt and quench of 2 cells with the learned potential PET-MAD, 64 runs (158 atoms): 2,250 to 5,019 s each on 4 vCPUs (AMD EPYC, Intel Xeon).", "r²SCAN relaxation, 125 runs (158 atoms): 89 to 966 s each on 16 vCPUs (AMD EPYC, Intel Xeon).", "HSE06 single point, 4 runs (158 atoms): 521 to 695 s each on 16 vCPUs (AMD EPYC, Intel Xeon)."]}